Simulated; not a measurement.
{"material": "amorphous SiO₂/largely crystalline HfO₂ with an oxide layer of 50% Ga and 50% Yb", "family": "dipole layers between amorphous silica and largely crystalline hafnia", "design": {"dopant": "Ga", "codopant": "Yb", "share": 50}, "added_cations_1e14_per_cm2": {"Ga": 3.63, "Yb": 3.63}, "method": "Learned potentials made this structure. NEP89 quenched the two films, and PET-MAD relaxed them, and then, with every mass set to 25 u, melted the middle of the stack at 5000 K, held it at 3200 K for 4.5 ps, cooled it to 1400 K in 9 ps and then to 100 K, and relaxed it. r²SCAN in VASP at 420 eV (PAW, Γ point, dipole correction) then relaxed it for up to 12 steps, towards 0.12 eV/Å. Atoms tagged 0 stayed where the potentials put them, and those tagged 2 moved as one body. A threshold shift is the vacuum step of a blank, which is the same stack with a layer of HfO₂, less this stack's. The learned potential is poor for open 4f shells, so it melted Lu in place of Yb, and only the DFT relaxation tells the two apart. There Yb is trivalent, with its 4f electrons held in the core, so their levels are left out of the gap. Our DFT code has no PAW file of Eu, Gd or Yb with 4f in the core, so VASP calculated these cells. The undoped ones are our DFT code's.", "check_against_measurements": "This method missed its check: for six elements, differences between mean shifts were 0.32 V off, where 0.25 was allowed and predicting no change gives 0.44. That supports a large change's direction, and not its size. The other quantities are unchecked. No measured shift was compared for Ga. No measured shift was compared for Yb.", "limits": "There is no silicon channel, gate metal or fixed charge, and the layer was put at the interface by hand. The potentials have no explicit long-range electrostatics. PET-MAD's energies favour large dipoles more than r²SCAN's do, so it probably exaggerates differences between layers. The slab's free faces can set its gap. The melt's height is fixed by an assumed volume for each oxide, which the added thickness mostly repeats.", "note": "This is one small glass. Its step scatters from glass to glass by 0.6 to 1.2 V, depending on the layer, so only the mean of many is a prediction. A state's shares are of its weight inside VASP's PAW spheres, and another division would give other shares.", "zero_of_the_shifts": "The blank only adds HfO₂ to HfO₂, which should shift nothing, yet its vacuum step lies 0.26 ± 0.05 V from that of the stack with no layer, for an unknown cause. So the zero of these shifts is unsure by about that much, and those from the blank were mostly more negative than the measured ones.", "threshold_shift_of_all_cells_V": {"mean": 0.029, "standard_error": 0.077, "cells": 128, "mean_from_the_stack_with_no_layer": 0.294}, "r2SCAN": {"vacuum_step_hafnia_less_silica_eV": -2.512, "slab_gap_eV": 3.971, "highest_filled_state_shares": {"O": 0.98, "Si": 0.0, "Hf": 0.0, "Yb": 0.01, "Ga": 0.0}, "lowest_empty_state_shares": {"O": 0.14, "Si": 0.0, "Hf": 0.86, "Yb": 0.0, "Ga": 0.0}, "threshold_shift_V": 0.872, "largest_force_left_eV_per_angstrom": 0.232, "dopants": {"Ga": {"effective_coordination_number": 4.1, "oxygen_bond_angstrom": 1.876, "share_of_its_oxygens_on_Si": 0.2, "share_of_its_oxygens_on_Hf": 0.8}, "Yb": {"effective_coordination_number": 5.54, "oxygen_bond_angstrom": 2.212, "share_of_its_oxygens_on_Si": 0.24, "share_of_its_oxygens_on_Hf": 0.81}}, "Si_O_Si_bridges": 44, "oxygens_on_one_Si": 8, "O_O_bonds": 0}, "HSE06_on_that_structure": {"slab_gap_eV": 5.199}, "structure_from_the_learned_potentials": {"cell_angstrom": [10.5, 10.5, 29.0], "elements": "O O Si O Si O Si O O O O Si O Si O O Si O O O O O O Si O O O O Si O O O Si Si Si O O Si O O Si O Si O O Si Si O O Si O Si Si O Si Si O O O O O O O O O O O Si O O Si Si O O Hf Hf O O O Hf Hf O O O O Hf Hf O Hf O Hf Hf O O O O O O O Hf Hf O O O O O O O O O Hf Hf O O O Hf Hf O O Hf O Hf O O O O Hf O Hf Hf O Hf Hf O O O O O Hf O Hf O O O O Yb Yb O O Ga O Ga O O Yb O O Yb O O Ga O O Ga", "tags": "00001100111011010101000000110000100001011011001110101111010001100100101011122122111212212221211121221111211112211212122221222111222112221212122111111111111111111111", "positions_angstrom": [[2.664, 7.051, 7.563], [5.564, 3.476, 8.034], [6.219, 0.589, 7.064], [2.446, 10.055, 8.974], [5.209, 2.712, 11.55], [6.811, 9.958, 10.108], [6.163, 3.412, 6.534], [1.375, 8.033, 5.53], [8.298, 9.119, 11.957], [6.724, 6.511, 10.126], [0.066, 8.068, 12.064], [8.824, 4.387, 7.352], [6.299, 3.547, 12.41], [7.535, 1.275, 15.008], [7.292, 1.156, 8.177], [0.519, 5.479, 11.283], [5.41, 6.345, 6.04], [4.137, 7.064, 9.924], [6.736, 7.254, 5.731], [10.469, 9.846, 10.191], [0.376, 8.959, 7.782], [8.032, 5.595, 8.032], [9.531, 3.603, 8.592], [0.558, 3.048, 8.614], [3.46, 4.846, 8.613], [6.916, 9.828, 6.33], [4.27, 2.002, 12.698], [5.866, 1.771, 10.408], [0.179, 8.973, 6.183], [4.008, 6.889, 5.346], [3.392, 2.081, 8.635], [5.607, 4.732, 5.717], [0.692, 3.868, 11.56], [7.649, 8.38, 6.522], [3.836, 6.4, 8.49], [9.908, 4.815, 6.211], [5.872, 1.86, 6.067], [9.856, 9.509, 11.682], [5.21, 6.528, 7.639], [1.329, 7.68, 9.872], [9.095, 1.735, 12.272], [7.77, 8.082, 8.132], [5.377, 6.897, 10.968], [9.296, 6.938, 9.977], [9.162, 8.438, 5.884], [3.307, 0.58, 8.012], [7.941, 6.799, 9.105], [10.083, 0.424, 12.479], [9.813, 3.169, 12.099], [0.934, 4.253, 6.106], [1.764, 3.649, 12.704], [4.21, 3.451, 8.898], [7.148, 1.01, 9.82], [6.198, 0.026, 12.745], [1.084, 9.16, 9.205], [6.736, 9.486, 11.664], [0.987, 2.714, 5.484], [4.35, 3.631, 10.523], [1.383, 4.032, 7.635], [1.86, 5.415, 5.473], [4.829, 0.07, 7.76], [1.065, 3.124, 10.138], [8.359, 1.462, 10.824], [2.594, 0.757, 6.557], [7.766, 3.491, 6.552], [8.254, 1.839, 13.68], [0.278, 0.039, 5.677], [2.464, 6.873, 5.943], [5.683, 8.283, 11.724], [0.528, 1.597, 7.866], [0.189, 6.98, 10.82], [1.073, 1.298, 6.336], [2.034, 7.218, 16.22], [9.399, 6.828, 15.643], [8.752, 5.256, 19.353], [2.495, 8.742, 23.233], [1.024, 8.746, 21.839], [2.604, 3.195, 19.251], [8.995, 8.754, 21.632], [2.497, 1.741, 23.232], [8.808, 8.756, 19.534], [4.964, 8.889, 18.037], [4.625, 6.924, 19.812], [1.349, 10.494, 23.654], [10.102, 5.305, 17.914], [2.496, 5.239, 23.23], [10.412, 3.492, 22.117], [7.835, 0.011, 18.93], [7.749, 5.244, 23.217], [3.794, 6.991, 23.603], [5.159, 6.993, 22.127], [4.052, 1.732, 19.506], [3.792, 10.492, 23.608], [10.111, 3.567, 19.977], [9.886, 8.721, 17.725], [7.041, 8.251, 16.677], [8.996, 1.743, 21.635], [4.518, 9.245, 14.828], [1.027, 5.241, 21.834], [5.156, 10.493, 22.13], [3.669, 4.941, 19.569], [5.199, 1.731, 17.873], [5.026, 0.007, 20.091], [1.912, 8.227, 19.021], [3.741, 8.747, 21.647], [4.843, 6.81, 16.232], [10.076, 7.015, 19.875], [10.5, 1.633, 18.13], [4.158, 4.537, 14.712], [6.271, 8.744, 21.834], [5.16, 3.492, 22.127], [3.243, 5.522, 16.335], [5.02, 3.507, 20.069], [6.273, 1.741, 21.84], [4.725, 4.993, 17.836], [10.414, 6.993, 22.116], [3.668, 8.981, 19.554], [9.046, 6.996, 23.585], [6.603, 10.491, 23.652], [7.748, 8.744, 23.219], [8.999, 5.245, 21.632], [5.883, 6.996, 18.055], [1.349, 3.493, 23.654], [9.044, 10.496, 23.595], [3.745, 1.74, 21.646], [2.583, 0.284, 19.537], [2.331, 9.465, 15.403], [5.886, 1.294, 15.117], [7.75, 1.742, 23.223], [10.411, 10.496, 22.12], [3.793, 3.488, 23.603], [9.264, 8.771, 15.775], [8.986, 1.777, 19.448], [6.273, 5.244, 21.833], [6.604, 3.496, 23.648], [1.351, 6.99, 23.648], [2.203, 5.571, 18.267], [9.044, 3.494, 23.588], [0.798, 7.066, 17.914], [3.745, 5.239, 21.646], [5.829, 4.956, 13.694], [1.027, 1.744, 21.838], [6.605, 6.995, 23.646], [10.22, 10.368, 19.988], [6.818, 6.749, 14.336], [6.488, 3.438, 17.236], [0.955, 3.586, 17.982], [7.818, 1.869, 16.521], [2.072, 3.83, 16.131], [1.017, 0.086, 18.59], [1.966, 10.219, 17.074], [4.777, 0.467, 13.834], [7.076, 4.317, 15.274], [7.489, 7.236, 19.441], [2.798, 2.852, 14.209], [7.917, 10.192, 15.28], [7.799, 3.35, 18.999], [6.366, 10.494, 17.296], [0.424, 9.295, 14.929], [7.383, 5.544, 17.605], [5.787, 8.011, 15.184], [2.936, 0.667, 14.49], [5.013, 5.938, 12.19], [7.868, 5.9, 15.766]]}, "structure_after_r2SCAN": {"cell_angstrom": [10.5, 10.5, 29.0], "elements": "O O Si O Si O Si O O O O Si O Si O O Si O O O O O O Si O O O O Si O O O Si Si Si O O Si O O Si O Si O O Si Si O O Si O Si Si O Si Si O O O O O O O O O O O Si O O Si Si O O Hf Hf O O O Hf Hf O O O O Hf Hf O Hf O Hf Hf O O O O O O O Hf Hf O O O O O O O O O Hf Hf O O O Hf Hf O O Hf O Hf O O O O Hf O Hf Hf O Hf Hf O O O O O Hf O Hf O O O O Yb Yb O O Ga O Ga O O Yb O O Yb O O Ga O O Ga", "tags": "00001100111011010101000000110000100001011011001110101111010001100100101011122122111212212221211121221111211112211212122221222111222112221212122111111111111111111111", "positions_angstrom": [[2.664, 7.051, 7.563], [5.564, 3.476, 8.034], [6.219, 0.589, 7.064], [2.446, 10.055, 8.974], [5.372, 2.704, 11.458], [7.041, 9.903, 10.07], [6.163, 3.412, 6.534], [1.375, 8.033, 5.53], [8.416, 9.01, 11.983], [6.771, 6.527, 10.128], [0.179, 8.037, 12.038], [8.824, 4.387, 7.352], [6.541, 3.579, 12.16], [7.846, 1.226, 14.911], [7.292, 1.156, 8.177], [0.617, 5.468, 11.251], [5.41, 6.345, 6.04], [4.164, 7.074, 9.92], [6.736, 7.254, 5.731], [10.502, 9.825, 10.176], [0.376, 8.959, 7.782], [8.032, 5.595, 8.032], [9.531, 3.603, 8.592], [0.558, 3.048, 8.614], [3.46, 4.846, 8.613], [6.916, 9.828, 6.33], [4.544, 2.029, 12.698], [5.897, 1.646, 10.365], [0.179, 8.973, 6.183], [4.008, 6.889, 5.346], [3.392, 2.081, 8.635], [5.607, 4.732, 5.717], [0.826, 3.87, 11.518], [7.649, 8.38, 6.522], [3.836, 6.4, 8.49], [9.908, 4.815, 6.211], [5.872, 1.86, 6.067], [9.95, 9.471, 11.671], [5.21, 6.528, 7.639], [1.38, 7.664, 9.829], [9.207, 1.756, 12.177], [7.77, 8.082, 8.132], [5.418, 6.921, 10.94], [9.348, 6.914, 9.964], [9.162, 8.438, 5.884], [3.307, 0.58, 8.012], [7.982, 6.802, 9.096], [10.14, 0.415, 12.431], [9.963, 3.168, 12.071], [0.934, 4.253, 6.106], [1.939, 3.635, 12.62], [4.21, 3.451, 8.898], [7.24, 0.982, 9.79], [6.434, 0.036, 12.662], [1.109, 9.144, 9.183], [6.89, 9.436, 11.614], [0.987, 2.714, 5.484], [4.433, 3.607, 10.508], [1.383, 4.032, 7.635], [1.86, 5.415, 5.473], [4.829, 0.07, 7.76], [1.141, 3.108, 10.104], [8.452, 1.518, 10.746], [2.594, 0.757, 6.557], [7.766, 3.491, 6.552], [8.372, 1.915, 13.57], [0.278, 0.039, 5.677], [2.464, 6.873, 5.943], [5.746, 8.319, 11.681], [0.528, 1.597, 7.866], [0.256, 6.957, 10.783], [1.073, 1.298, 6.336], [2.397, 7.168, 15.958], [9.719, 6.742, 15.284], [9.126, 5.284, 19.052], [2.887, 8.747, 22.909], [1.417, 8.75, 21.515], [2.992, 3.199, 18.981], [9.388, 8.758, 21.308], [2.889, 1.745, 22.908], [9.202, 8.743, 19.227], [5.325, 8.848, 17.737], [5.058, 6.906, 19.516], [1.742, 10.498, 23.329], [10.48, 5.353, 17.642], [2.888, 5.243, 22.906], [10.805, 3.496, 21.793], [8.239, 0.004, 18.688], [8.142, 5.248, 22.893], [4.186, 6.996, 23.279], [5.551, 6.997, 21.803], [4.406, 1.739, 19.229], [4.185, 10.496, 23.284], [10.506, 3.56, 19.679], [10.224, 8.61, 17.421], [7.366, 8.218, 16.333], [9.388, 1.747, 21.311], [4.738, 9.114, 14.526], [1.42, 5.246, 21.51], [5.549, 10.497, 21.806], [4.057, 4.946, 19.267], [5.537, 1.736, 17.624], [5.415, 0.009, 19.774], [2.343, 8.107, 18.859], [4.134, 8.751, 21.323], [5.198, 6.747, 15.946], [10.465, 7.018, 19.61], [10.879, 1.652, 17.829], [4.44, 4.443, 14.528], [6.663, 8.748, 21.51], [5.552, 3.496, 21.802], [3.594, 5.482, 16.076], [5.408, 3.51, 19.762], [6.666, 1.745, 21.516], [5.089, 4.968, 17.551], [10.807, 6.997, 21.792], [4.053, 8.968, 19.252], [9.438, 7.0, 23.261], [6.995, 10.495, 23.328], [8.14, 8.748, 22.894], [9.391, 5.249, 21.308], [6.267, 6.975, 17.732], [1.741, 3.497, 23.33], [9.437, 10.5, 23.271], [4.138, 1.744, 21.322], [2.984, 0.272, 19.181], [2.633, 9.303, 15.129], [6.205, 1.06, 15.093], [8.143, 1.746, 22.899], [10.803, 10.5, 21.796], [4.186, 3.493, 23.278], [9.603, 8.672, 15.476], [9.354, 1.779, 19.122], [6.666, 5.248, 21.508], [6.996, 3.501, 23.324], [1.744, 6.994, 23.324], [2.576, 5.55, 18.007], [9.436, 3.499, 23.264], [1.209, 7.075, 17.677], [4.137, 5.243, 21.322], [6.073, 4.911, 13.498], [1.419, 1.748, 21.514], [6.997, 6.999, 23.322], [10.622, 10.368, 19.686], [7.133, 6.666, 14.026], [6.808, 3.45, 17.058], [1.306, 3.625, 17.763], [8.124, 1.863, 16.405], [2.377, 3.823, 15.933], [1.381, 0.115, 18.288], [2.226, 9.928, 16.848], [5.015, 0.428, 13.751], [7.301, 4.251, 15.075], [7.887, 7.255, 19.112], [3.006, 2.796, 14.084], [8.413, 10.21, 15.114], [8.188, 3.379, 18.767], [6.69, 10.477, 17.138], [0.757, 9.167, 14.616], [7.757, 5.529, 17.338], [6.094, 7.957, 14.853], [3.185, 0.612, 14.393], [5.083, 5.953, 12.167], [8.207, 5.812, 15.437]]}, "run_times": ["melt and quench of 2 cells with the learned potential PET-MAD, 64 runs (164 atoms): 2,583 to 5,877 s each on 4 vCPUs (AMD EPYC, Intel Xeon).", "r²SCAN relaxation in VASP, 128 runs (164 atoms): 961 to 6,635 s each on 16 vCPUs (AMD EPYC, Intel Xeon).", "HSE06 single point in VASP, 4 runs (164 atoms): 1,147 to 1,885 s each on 16 vCPUs (AMD EPYC, Intel Xeon)."]}